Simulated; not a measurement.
{"formula": "CaIr2GaGe", "space_group": "P4/nmm", "property": "plasma frequency and Fermi velocity", "method": {"name": "r²SCAN", "program": "The DFT code and BoltzTraP2 26.3.1", "known_error": "In our tests on 28 metals, its plasma frequencies missed the measured ones by 13% in the median and were mostly too high, most of all in the magnets Fe and FeSn, at 1.7 and 2.6 times the measured."}, "notes": ["BoltzTraP2 interpolated the bands from 126 irreducible k-points. The sums over the Fermi surface are at 300 K, without spin–orbit coupling. The plasma frequency is Drude's, unscreened. All electrons are taken to have one mean free path λ, which isn't calculated. Correlations that make electrons heavier are left out."], "values": {"plasma_frequency_eV": 4.17, "rms_fermi_velocity_1e5_m_per_s": 5.92, "resistivity_times_mean_free_path_1e-16_ohm_m2": 17.2, "lowest_plasma_frequency_eV": 3.69, "highest_plasma_frequency_eV": 4.4, "resistivity_times_mean_free_path_along_best_axis_1e-16_ohm_m2": 15.2, "resistivity_times_mean_free_path_along_worst_axis_1e-16_ohm_m2": 23.2}, "structure": {"origin_choice": 2, "cell": {"a": 4.162, "c": 10.345}, "sites": [["Ca", "2c", 0.25, 0.25, 0.2482], ["Ir", "2a", 0.75, 0.25, 0], ["Ir", "2c", 0.25, 0.25, 0.6369], ["Ga", "2b", 0.75, 0.25, 0.5], ["Ge", "2c", 0.25, 0.25, 0.8724]], "relaxed_in": "r²SCAN", "starting_structure": "a calculated one from the Open Quantum Materials Database"}, "ground_state": {"method": "r²SCAN", "program": "dft", "energy_above_hull_meV_per_atom": 0, "magnetic_order": "none"}, "notes_on_the_results": {"notes": ["The plasma frequency is 4.40 eV in the ab plane and 3.69 along c, with a root mean square of 4.17. On their own k-mesh, these sums have 0.34 states per eV and atom at the Fermi level.", "The resistivity times λ is 15.2 × 10⁻¹⁶ Ω m² in the ab plane and 23.2 along c, with a harmonic mean of 17.2."]}, "run_times": {"this_property": ["r²SCAN single point with band energies (10 atoms, 256 k-points, bands at 50 k-points): 19 s on 4 vCPUs (AMD EPYC).", "r²SCAN single point with band energies, 2 runs (10 atoms, 256 k-points): 10 s (bands at 126 k-points) and 14 s (bands at 320 k-points) on 16 vCPUs (AMD EPYC).", "BoltzTraP2, band interpolation and Boltzmann transport, 2 runs (10 atoms, 9 bands): 5 s (50 irreducible k-points) and 5 s (126 irreducible k-points) on 4 vCPUs (AMD EPYC).", "Together these used 8.3 vCPU-minutes."]}}